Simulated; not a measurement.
{"formula": "NiH2P2O6·6H2O", "space_group": "P2_1/c", "property": "magnetic ground state among collinear orders", "method": {"name": "r²SCAN+U+rVV10 (U = 2.4 eV on Ni)", "program": "dft", "known_error": "On oxides and halides with a U in our tests, it told rightly whether a magnet has a net moment or is an antiferromagnet in 158 of 184, missed measured ordered moments by 0.3 μB on average, and gave an order to 10 of 11 that really have none. Its competing phases and elements may have used any of our builds. Put on one zero, their energies agreed within 0.13 meV per atom in nine of ten, but about one magnetic run in fifty ended in another state."}, "notes": ["The moments are spins alone, and a site's is that within a sphere whose radius is about 0.4 of its atom's shortest bond.", "This is the lowest state found from seven collinear starts.", "In our tests on oxides of divalent Mn or Ni, the gap in r²SCAN with a U was mostly too narrow, by up to 1.8 eV."], "caution": "Some of these results are doubtful; see the notes after them.", "values": {"magnetic_order": "ferromagnetic", "kind_of_order_is_decided_in_this_method": false, "net_moment_μB_per_formula_unit": 2.0, "magnetisation_T": 0.093, "site_moments_μB": {"Ni": 1.74}}, "structure": {"cell": {"a": 9.088, "b": 5.817, "c": 12.331, "beta": 129.45}, "sites": [["Ni", "2a", 0, 0, 0], ["H", "4e", 0.102, 0.1619, 0.8589], ["H", "4e", 0.1226, 0.6938, 0.7344], ["H", "4e", 0.1741, 0.2231, 0.7059], ["H", "4e", 0.2034, 0.1314, 0.6022], ["H", "4e", 0.3022, 0.7352, 0.0886], ["H", "4e", 0.3513, 0.5443, 0.3922], ["H", "4e", 0.3846, 0.5645, 0.6943], ["P", "4e", 0.4564, 0.145, 0.5301], ["O", "4e", 0.0148, 0.597, 0.6645], ["O", "4e", 0.1072, 0.194, 0.6067], ["O", "4e", 0.2804, 0.6029, 0.5963], ["O", "4e", 0.3137, 0.2127, 0.8996], ["O", "4e", 0.3553, 0.7085, 0.3664], ["O", "4e", 0.3966, 0.0491, 0.6105]], "relaxed_in": "r²SCAN+U+rVV10 (U = 2.4 eV on Ni)", "starting_structure": "a measured one from the Crystallography Open Database"}, "ground_state": {"method": "r²SCAN+U+rVV10", "program": "dft", "energy_above_hull_meV_per_atom": 29}, "notes_on_the_results": {"notes": ["The lowest orders that were compared lie within 1 meV per magnetic atom of each other, so in this method the crystal would order only below about 10 K, if at all, unless other pairs of spins couple more strongly.", "Its volume ends 5% smaller than in the measured structure from which it began. The calculation leaves out thermal and zero-point expansion.", "The magnetic order is undecided, since the lowest states are too close to rank with confidence. One of them has opposed spins and no net moment, and the values are for another."]}}